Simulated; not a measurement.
{"formula": "MgCo4P2", "space_group": "P4_2/mnm", "property": "plasma frequency and Fermi velocity", "method": {"name": "r²SCAN", "program": "The DFT code and BoltzTraP2 26.3.1", "known_error": "In our tests on 28 metals, its plasma frequencies missed the measured ones by 13% in the median and were mostly too high, most of all in the magnets Fe and FeSn, at 1.7 and 2.6 times the measured."}, "notes": ["BoltzTraP2 interpolated the bands from 459 irreducible k-points. The sums over the Fermi surface are at 300 K, without spin–orbit coupling. The plasma frequency is Drude's, unscreened. All electrons are taken to have one mean free path λ, which isn't calculated. Correlations that make electrons heavier are left out.", "These are the figures of the magnetic order that is given, and can change much with that order.", "The remaining notes are on the crystal's structure and ground state.", "r²SCAN puts the magnetic metals Cr, Fe and Co too low in energy beside many of their compounds, so one that has been made can seem unstable, most of all where that element is among its competing phases.", "r²SCAN can give a metal moments that are too large, or that the real one lacks, and can choose the wrong order."], "values": {"plasma_frequency_eV": 2.66, "rms_fermi_velocity_1e5_m_per_s": 2.34, "resistivity_times_mean_free_path_1e-16_ohm_m2": 17.9, "lowest_plasma_frequency_eV": 2.28, "highest_plasma_frequency_eV": 3.29, "resistivity_times_mean_free_path_along_best_axis_1e-16_ohm_m2": 13.4, "resistivity_times_mean_free_path_along_worst_axis_1e-16_ohm_m2": 21.5}, "structure": {"cell": {"a": 6.858, "c": 3.492}, "sites": [["Mg", "2a", 0, 0, 0], ["Co", "8i", 0.1664, 0.5735, 0], ["P", "4f", 0.2682, 0.2682, 0]], "relaxed_in": "r²SCAN", "starting_structure": "a calculated one from the Alexandria database"}, "ground_state": {"method": "r²SCAN", "program": "dft", "energy_above_hull_meV_per_atom": 94, "magnetic_order": "antiferromagnetic"}, "notes_on_the_results": {"notes": ["The plasma frequency is 2.28 eV in the ab plane and 3.29 along c, with a root mean square of 2.66. On their own k-mesh, these sums have 0.58 states per eV and atom at the Fermi level.", "The resistivity times λ is 21.5 × 10⁻¹⁶ Ω m² in the ab plane and 13.4 along c, with a harmonic mean of 17.9."]}, "run_times": {"this_property": ["r²SCAN single point with band energies, 5 runs (14 atoms, 500 k-points, spin-polarised): from 21 s (bands at 72 k-points) to 81 s (bands at 320 k-points) on 16 vCPUs, summing to 4.0 min.", "BoltzTraP2, band interpolation and Boltzmann transport, 3 runs (14 atoms, 16 bands): from 5 s (72 irreducible k-points) to 7 s (459 irreducible k-points) on 4 vCPUs (AMD EPYC), summing to 18 s.", "Together these used 64 vCPU-minutes."]}}